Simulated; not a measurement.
{"formula": "CaIr2P", "space_group": "I4_1/amd", "property": "Mössbauer parameters", "of": {"nucleus": "193Ir"}, "method": {"name": "r²SCAN", "program": "dft", "known_error": "These runs use's own PAW data, which differ from the ground state's."}, "notes": ["Spin–orbit coupling is left out, which can move the gradients at and beside Ir. In our tests it moved some heavy elements' by next to nothing, and Bi's in Bi₂Se₃ by over half."], "values": {"sites": {"Ir1": {"isomer_shift_mm_per_s": -0.61, "quadrupole_splitting_mm_per_s": 1.19, "Vzz_1e21_V_per_m2": 7.69, "asymmetry": 0, "Vzz_axis": "along c"}, "Ir2": {"isomer_shift_mm_per_s": -0.7, "quadrupole_splitting_mm_per_s": 0.48, "Vzz_1e21_V_per_m2": 3.14, "asymmetry": 0, "Vzz_axis": "along c"}, "Ir3": {"isomer_shift_mm_per_s": 1.99, "quadrupole_splitting_mm_per_s": -3.5, "Vzz_1e21_V_per_m2": -22.1, "asymmetry": 0.4, "Vzz_axis": "along c (towards a neighbouring P)"}}, "mean_isomer_shift_mm_per_s": 0.67}, "structure": {"origin_choice": 2, "cell": {"a": 4.016, "c": 34.298}, "sites": [["Ca", "8e", 0, 0.25, 0.0488], ["Ir", "4a", 0, 0.75, 0.125], ["Ir", "4b", 0, 0.25, 0.375], ["Ir", "8e", 0, 0.25, 0.2282], ["P", "8e", 0, 0.25, 0.1632]], "relaxed_in": "r²SCAN", "starting_structure": "a calculated one, made by putting other elements into a structure from the Materials Project or the Crystallography Open Database and relaxing it with the learned potential PET-OMat"}, "ground_state": {"method": "r²SCAN", "program": "dft", "energy_above_hull_meV_per_atom": 0, "magnetic_order": "none"}, "notes_on_the_results": {"notes": ["The parameters are for atoms at rest. Velocities are for the γ ray of 73 keV. The splitting has the sign of eQVzz, for the ground level's tabulated quadrupole moment Q of +751 mb (Stone, IAEA, INDC(NDS)-0833, 2021). A site's number counts its element's sites in the structure's order.", "By Löwdin's projections in the DFT code, Ir1's d orbitals hold 8.10 electrons, and dxy + dx²−y² − (dxz + dyz)/2 − dz² is −0.25, with z along the axis of Vzz; Ir2's d orbitals hold 8.10 electrons, and dxy + dx²−y² − (dxz + dyz)/2 − dz² is −0.19, with z along the axis of Vzz; Ir3's d orbitals hold 8.12 electrons, and dxy + dx²−y² − (dxz + dyz)/2 − dz² is +0.33, with z along the axis of Vzz. These counts move charge from anions to cations, so they compare only between sites with like neighbours, and to about 0.03 electron. A positive imbalance makes Vzz more positive, but uneven p orbitals, which aren't counted, often outweigh it.", "The isomer shift is against Ir metal, from the density at the nucleus by a straight line that is fitted to the measured shifts of 7 sites. So few sites make the known error itself unsure, and five of them are complex ions, which we calculated in salts of our own choice."]}, "run_times": {"this_property": ["r²SCAN single point with electric field gradients (16 atoms, 676 k-points): 2.5 min on 4 vCPUs (Intel Xeon).", "r²SCAN single point with electric field gradients on a coarser k-mesh as a check (16 atoms, 288 k-points): 18 s on 4 vCPUs (Intel Xeon).", "r²SCAN single point (16 atoms, 288 k-points): 36 s on 4 vCPUs (AMD EPYC).", "Together these used 14 vCPU-minutes."]}}